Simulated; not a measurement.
{"formula": "MnFeV4O12", "space_group": "C2", "property": "surface energy and band edges", "of": {"face": "(1 0 0)", "termination": "4 O, with 2 V at 0.55 Å and 2 O at 2.24 Å beneath it as cut"}, "method": {"name": "r²SCAN+U (U = 1.7 eV on Mn, 2.5 eV on Fe and 1 eV on V) on a slab", "program": "dft"}, "notes": ["The cut isn't flat, but goes round some atoms.", "The cut breaks 3.8 Fe–O (2.06 Å) and 3.8 Mn–O (2.08 Å) bonds per nm², for the two new faces together.", "In the slab, the orbitals that have a U started from the crystal's own filling. The free atoms were slightly shaken. The outer ions' other fillings weren't searched, and one may lie lower.", "The slab is bare and stoichiometric. A learned potential (PET-OMat) chose its cut and starting positions, from which r²SCAN+U relaxed it.", "The remaining notes are on the crystal's structure and ground state.", "In our tests on oxides, the gap in r²SCAN with a U missed measured ones by 0.5 eV on average, and was about as often too wide as too narrow.", "r²SCAN+U can choose the wrong magnetic order, or give one to a crystal that really has none."], "caution": "Some of these results are doubtful; see the notes after them.", "structure": {"cell": {"a": 10.046, "b": 9.096, "c": 5.819, "beta": 110.56}, "sites": [["Mn", "2a", 0, -0.0004, 0], ["Fe", "2b", 0, 0.8239, 0.5], ["V", "4c", 0.2008, 0.5004, 0.4911], ["V", "4c", 0.2025, 0.3221, 0.9941], ["O", "4c", 0.1189, 0.8346, 0.8891], ["O", "4c", 0.1198, 0.9904, 0.399], ["O", "4c", 0.1374, 0.4165, 0.1986], ["O", "4c", 0.1404, 0.4039, 0.6992], ["O", "4c", 0.1437, 0.6714, 0.4689], ["O", "4c", 0.1508, 0.1493, 0.9745]], "relaxed_in": "r²SCAN+U (U = 1.7 eV on Mn, 2.5 eV on Fe and 1 eV on V)", "starting_structure": "a calculated one from the Materials Project", "slab": {"atoms": 54, "thickness_A": 14.1, "surface_cell": {"a": 5.82, "b": 9.1, "gamma": 90.0}}}, "values": {"surface_energy_J_per_m2": null, "ionisation_energy_eV": null, "electron_affinity_eV": null}, "ground_state": {"method": "r²SCAN+U", "program": "dft", "energy_above_hull_meV_per_atom": 8, "magnetic_order": "ferromagnetic"}, "notes_on_the_results": {"notes": ["The slab, or the cell that it's set against, may not have kept the crystal's state of spins and orbitals. So its figures are unreliable, and none is given as a value."], "on_the_method": {"known_error": "None applies, since it gives no value."}}, "run_times": {"this_property": ["The learned potential PET-OMat, first guess at the structure, which DFT may not use (18 atoms): 11 s on 4 vCPUs (AMD EPYC).", "The learned potential PET-OMat, screening and relaxations of candidate slabs, 3 runs (at most 96 atoms): from 61 s (1 face) to 5.8 min (14 faces) on 16 vCPUs (Intel Xeon), summing to 8.0 min.", "r²SCAN+U single point, 10 runs (spin-polarised): from 11 s (18 atoms, 72 k-points) to 8.7 min (90 atoms, 12 k-points, cell with vacuum) on 16 vCPUs, summing to 18 min.", "r²SCAN+U single point (18 atoms, 48 k-points, spin-polarised): 55 s on 4 vCPUs (Intel Xeon).", "r²SCAN+U relaxation in a fixed cell, 8 runs (spin-polarised): from 22 s (18 atoms, 48 k-points, 5 steps) to 8.1 min (90 atoms, 6 k-points, cell with vacuum, 8 steps) on 16 vCPUs, summing to 20 min.", "r²SCAN+U single point with band energies, 2 runs (12 k-points, spin-polarised, cell with vacuum): 2.1 min (54 atoms, bands at 29 k-points) and 5.2 min (90 atoms, bands at 22 k-points) on 16 vCPUs (AMD EPYC).", "r²SCAN+U single point with band energies (18 atoms, 36 k-points, bands at 1 k-point, spin-polarised): 30 s on 4 vCPUs (Intel Xeon).", "HSE06 single point with band energies (18 atoms, 36 k-points, bands at 4 k-points, spin-polarised): 54 s on 16 vCPUs (AMD EPYC).", "HSE06 single point (54 atoms, 6 k-points, spin-polarised, cell with vacuum): 2.4 h on 16 vCPUs (AMD EPYC).", "Together these used 54 vCPU-hours.", "These runs were for 3 cuts of its faces together."]}}